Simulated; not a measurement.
{"formula": "Rb3U2O7", "space_group": "Cmcm", "property": "magnetic ground state among collinear orders", "method": {"name": "r²SCAN+U (U = 1 eV on uranium)", "program": "dft", "known_error": "On oxides and halides of Ce and uranium we have tested it on only two measured magnets, which are too few to give its error."}, "notes": ["The moments are spins alone, and a site's is that within a sphere whose radius is about 0.4 of its atom's shortest bond.", "A label such as U2 counts that element's sites, in the structure's order.", "The values with spin–orbit coupling rest on a further run, with no atom moved and the spins started along c. All the others leave it out. A small change in an actinide's spin doesn't show that the coupling matters little.", "The moments on uranium are the spins alone, without the orbital moment, which opposes the spin and is usually as large or larger. The real moments on uranium, and their order, may be quite different, or they may vanish.", "In our tests on UO₂, CeO₂ and CeF₃, the gap in r²SCAN+U was about 1 to 3 eV too narrow (against the measured gaps in Chen and Kaltsoyannis, J. Phys. Chem. C 126, 11426, 2022; Lukens et al., Chemical Science, 2023; and Itoh et al., Journal of Luminescence, 2009).", "With spin–orbit coupling a gap in r²SCAN+U is usually too narrow, so it needn't be nearer the real one than the gap without.", "With a U, an order of the f orbitals can distort a crystal far more than it really does."], "caution": "Some of these results are doubtful; see the notes after them.", "structure": {"cell": {"a": 6.144, "b": 22.724, "c": 6.144}, "sites": [["Rb", "4c", 0, 0.0583, 0.25], ["Rb", "4c", 0, 0.25, 0.25], ["Rb", "4c", 0, 0.4414, 0.25], ["U", "4c", 0, 0.6554, 0.25], ["U", "4c", 0, 0.8458, 0.25], ["O", "4c", 0, 0.5698, 0.25], ["O", "4c", 0, 0.7472, 0.25], ["O", "4c", 0, 0.9323, 0.25], ["O", "16h", 0.2458, 0.344, 0.5039]], "relaxed_in": "r²SCAN+U (U = 1 eV on uranium)", "starting_structure": "a calculated one from the Alexandria database"}, "values": {"magnetic_order": "ferromagnetic", "net_moment_μB_per_formula_unit": 1.0, "magnetisation_T": 0.054, "site_moments_μB": {"U2": 0.84, "O3": -0.05}, "with_spin_orbit": {"sizes_of_spin_moments_μB": {"U": {"from": 0.02, "to": 0.78}}, "net_spin_moment_μB_per_formula_unit": 0.94}, "without_it_on_the_same_k_points": {"sizes_of_spin_moments_μB": {"U": {"from": 0.02, "to": 0.84}}, "net_spin_moment_μB_per_formula_unit": 1.0}}, "ground_state": {"method": "r²SCAN+U", "program": "dft", "energy_above_hull_meV_per_atom": 27}, "notes_on_the_results": {"notes": ["By their coarse meshes of k-points, the list's energies can be several meV off.", "The crystal's relaxation began in space group I4/mmm with 12 atoms in the primitive cell, and didn't keep that symmetry.", "This is the lowest state found from 13 collinear starts. The list's distances and energies, per magnetic atom, are from rougher runs with fewer k-points, on the structure relaxed from parallel spins. With the full k-points, and relaxed only where that promised a gain, the best other state lies 344 meV per magnetic atom higher. The list leaves out further states, from −2.0 up. In the list, the states at −5.1, −2.1 and 0 are metals. The atoms that count as magnetic here are half of the U.", "The electrons with a U may settle in several states, and this is the lowest that a search found in this cell. The orbitals with a U have less symmetry than the starting structure, and the atoms were free to follow."]}}